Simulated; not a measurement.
{"formula": "CuAg2Zn6", "space_group": "Cmmm", "property": "plasma frequency and Fermi velocity", "method": {"name": "r²SCAN", "program": "The DFT code and BoltzTraP2 26.3.1", "known_error": "In our tests on 28 metals, its plasma frequencies missed the measured ones by 13% in the median and were mostly too high, most of all in the magnets Fe and FeSn, at 1.7 and 2.6 times the measured."}, "notes": ["The sums over the Fermi surface are at 300 K, without spin–orbit coupling. The plasma frequency is Drude's, unscreened. All electrons are taken to have one mean free path λ, which isn't calculated. Correlations that make electrons heavier are left out."], "caution": "Some of these results are doubtful; see the notes after them.", "structure": {"cell": {"a": 7.253, "b": 13.105, "c": 2.836}, "sites": [["Cu", "2a", 0, 0, 0], ["Ag", "4j", 0, 0.3175, 0.5], ["Zn", "4h", 0.3081, 0, 0.5], ["Zn", "8p", 0.1789, 0.1593, 0]], "relaxed_in": "r²SCAN", "starting_structure": "a calculated one from the Alexandria database"}, "values": {"plasma_frequency_eV": 7.5, "rms_fermi_velocity_1e5_m_per_s": 11.0, "resistivity_times_mean_free_path_1e-16_ohm_m2": 10.3, "lowest_plasma_frequency_eV": 7.03, "highest_plasma_frequency_eV": 7.89, "resistivity_times_mean_free_path_along_best_axis_1e-16_ohm_m2": 9.61, "resistivity_times_mean_free_path_along_worst_axis_1e-16_ohm_m2": 10.9}, "ground_state": {"method": "r²SCAN", "program": "dft", "energy_above_hull_meV_per_atom": 76, "magnetic_order": "none"}, "notes_on_the_results": {"notes": ["The plasma frequency is 7.89 eV along b, 7.56 along a and 7.03 along c, with a root mean square of 7.50. On their own k-mesh, these sums have 0.27 states per eV and atom at the Fermi level.", "The resistivity times λ is 9.61 × 10⁻¹⁶ Ω m² along b, 10.3 along c and 10.9 along a, with a harmonic mean of 10.3.", "A check of the slopes at some points suggests that the interpolation makes the plasma frequency about 5% too low.", "The remaining notes are on the crystal's structure and ground state.", "The crystal's relaxation began in space group C2/m with 9 atoms in the primitive cell, and ended within 0.03 Å of the higher symmetry of space group Cmmm."]}, "run_times": {"this_property": ["r²SCAN single point with band energies, 15 runs (9 atoms, 320 k-points): from 10 s (bands at 320 k-points) to 39 s (bands at 1,098 k-points) on 16 vCPUs, summing to 5.2 min.", "BoltzTraP2, band interpolation and Boltzmann transport, 4 runs (9 atoms, 6 bands): from 12 s (435 irreducible k-points) to 63 s (3,161 irreducible k-points) on 4 vCPUs (Intel Xeon), summing to 1.8 min.", "BoltzTraP2, band interpolation and Boltzmann transport (9 atoms, 6 bands, 8,729 irreducible k-points): 3.2 min on 32 vCPUs (Intel Xeon).", "Together these used 3.2 vCPU-hours."]}}